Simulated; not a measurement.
{"formula": "Na3Sc3TeS8", "space_group": "R-3m", "property": "refractive index and optical absorption", "method": {"name": "r²SCAN by independent particles, moved to HSE06's gap, without excitons, local fields, phonons or spin–orbit coupling", "program": "dft", "known_error": "In our tests on 54 crystals with direct gaps over 1.2 eV, it missed the refractive index measured below the gap by 3% on average, while Abbe numbers were about a quarter too high, and absorption near the edge was often only half the measured."}, "notes": ["If p, d or f levels of Te form a band edge, spin–orbit coupling mixes them, which can brighten a weak or forbidden transition, though not one that parity forbids, and can shrink the spread between polarisations.", "The onsets share the error of HSE06's gap. In our tests on 150 semiconductors to which it gave 1 to 4 eV, HSE06 missed the measured gap by 0.3 eV on average, and was up to about 1 eV too narrow in ionic ones.", "Coordinates of k are in the reciprocal axes of the conventional cell.", "The remaining notes are on the crystal's structure and ground state.", "The gap in r²SCAN is typically 20 to 30% too narrow, by our tests."], "caution": "Some of these results are doubtful; see the notes after them.", "values": {"refractive_index_at_long_wavelengths": 2.65, "electronic_permittivity": 7.02, "refractive_index_at_589_nm": 3.03, "refractive_index_at_589_nm_by_polarisation": {"across c": 3.24, "along c": 2.57}, "birefringence_at_long_wavelengths": 0.368, "birefringence_at_589_nm": 0.664, "abbe_number": null, "onset_of_direct_absorption_at_1_per_μm_eV": 2.6, "onset_above_band_gap_eV": 0.31, "onset_of_direct_absorption_at_10_per_μm_eV": 2.65, "direct_absorption_at_589_nm_per_μm": 0, "efficiency_of_an_ideal_solar_cell_0.5_μm_thick_by_direct_absorption_percent": 9.3}, "structure": {"cell": {"a": 7.55, "c": 19.838}, "sites": [["Na", "9d", 0.5, 0, 0.5], ["Sc", "9e", 0.5, 0, 0], ["Te", "3a", 0, 0, 0], ["S", "6c", 0, 0, 0.2613], ["S", "18h", 0.1639, 0.8361, 0.5939]], "relaxed_in": "r²SCAN", "starting_structure": "a calculated one from the Alexandria database"}, "ground_state": {"method": "r²SCAN", "program": "dft", "energy_above_hull_meV_per_atom": 13, "magnetic_order": "none"}, "notes_on_the_results": {"notes": ["Every transition is moved up by 0.45 eV, which makes the least direct gap 2.56 eV, as in HSE06. The band gap in HSE06 is 2.28 eV, and without phonons nothing is absorbed between the two.", "The transition across r²SCAN's least direct gap, at the zone-boundary point k = (0, 0.5, 1), is weak: its Kane energy 2|p|²/m is 0.08 eV, as a mean over polarisations (0.11 across c and 0.01 along c). The first transition at that point whose mean Kane energy is 1 eV or more lies 0.12 eV higher. But absorption is strong just above that gap, so the transition across the least direct gap doesn't describe the edge.", "Some polarisation reaches 1 per μm at 2.59 eV, and at 3.24 eV all of them do, a spread of 0.65 eV. By axis, it is first reached at 2.59 eV across c and 3.24 eV along c.", "Up to 10 eV, the mean ε₂, smoothed by 0.1 eV, has peaks of 9.4 at 2.9 eV, 6.7 at 3.6 eV, 8.7 at 4.4 eV and 10 at 5.6 eV.", "The mean index rises by 0.7100 from 656 to 486 nm, for an Abbe number of 2.9, which doesn't count, since the crystal absorbs at or near those wavelengths.", "Sunlight (AM1.5G) offers 9.3 mA/cm² above the band gap of 2.28 eV, of which a film 500 nm thick on a mirror, with no reflection at its front, absorbs 5.2 by direct transitions. With only the radiative loss of a perfect absorber with that gap, a film's efficiency would be 9.3%.", "Spin–orbit coupling, which is left out, narrows the least direct gap by 0.07 eV, and may move the onsets by as much."]}, "run_times": {"this_property": ["HSE06 single point with band energies (15 atoms, 3×3×3 k-mesh, bands at 5 k-points): 27 s on 16 vCPUs (AMD EPYC).", "r²SCAN single point with independent-particle optics (15 atoms, 4×4×4 k-mesh, 139 bands, k·p interpolation between the k-points): 44 s on 4 vCPUs (AMD EPYC).", "r²SCAN single point with independent-particle optics (15 atoms, 4×4×4 k-mesh, 1 k-point for the optics, 40 empty bands): 15 s on 4 vCPUs (AMD EPYC).", "Together these used 11 vCPU-minutes."]}}